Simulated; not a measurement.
{"formula": "PtS", "space_group": "P4_2/mmc", "property": "elastic stiffness", "method": {"name": "r²SCAN, from the stresses under strains of about 1% with the atoms relaxed, at 0 K", "program": "dft", "known_error": "In our tests of r²SCAN on semiconductors and insulators without moments, the bulk modulus was typically 6% from the measured one (167 crystals), and the shear modulus 4%, mostly too high (57)."}, "notes": ["The constants are the independent ones, in Voigt's notation, with x along a and y in the plane of a and b.", "The first three moduli are a polycrystal's, as Hill's means of Reuss's and Voigt's bounds, and they give the sound speeds and the Debye temperature. The hydrostatic bulk modulus is a single crystal's, in the limit of zero pressure. The minimum conductivity is Cahill's estimate of what vibrations alone would carry in the same solid fully disordered, at high temperature, and isn't the crystal's.", "An elastically stable crystal can still have unstable vibrations.", "The values leave out spin–orbit coupling."], "caution": "Some of these results are doubtful; see the notes after them.", "values": {"bulk_modulus_GPa": 144, "shear_modulus_GPa": 35.7, "young_modulus_GPa": 99.0, "poisson_ratio": 0.39, "elastically_stable": true, "elastic_constants_GPa": {"C11": 215, "C12": 57.8, "C13": 127, "C33": 323, "C44": 29.2, "C66": 12.4}, "density_g_per_cm3": 10.1, "hydrostatic_bulk_modulus_GPa": 136, "bulk_modulus_bounds_GPa": [136, 153], "shear_modulus_bounds_GPa": [27.9, 43.5], "universal_anisotropy_index": 2.9, "bulk_over_shear_modulus": 4.04, "young_moduli_along_x_y_z_GPa": [164, 164, 204], "linear_compressibilities_along_x_y_z_per_TPa": [3.52, 3.52, 0.32], "longitudinal_sound_speed_km_per_s": 4.36, "transverse_sound_speed_km_per_s": 1.88, "mean_sound_speed_km_per_s": 2.12, "debye_temperature_K": 238, "minimum_lattice_thermal_conductivity_W_per_m_K": 0.64}, "measured": ["Measured: density 10.04 g/cm³ (298 K).", "Measured: density 10.254 g/cm³ (cooperite, X-ray).", "Measured: density 10.1 g/cm³."], "structure": {"cell": {"a": 3.495, "c": 6.112}, "sites": [["Pt", "2c", 0, 0.5, 0], ["S", "2e", 0, 0, 0.25]], "relaxed_in": "r²SCAN", "starting_structure": "a measured one from the Crystallography Open Database"}, "ground_state": {"method": "r²SCAN", "program": "dft", "energy_above_hull_meV_per_atom": 0, "magnetic_order": "none"}, "notes_on_the_results": {"notes": ["The crystal is so anisotropic that its polycrystal's shear modulus, and what follows from that, is only a rough guide.", "The remaining notes are on the crystal's structure and ground state.", "Learned potentials relaxed some other structures of this formula and put them higher, and DFT didn't calculate them, so one may still be lower.", "At its size, the gap in r²SCAN is typically 20 to 40% too narrow, by our tests, and can be under half the real one."]}, "run_times": {"this_property": ["r²SCAN relaxation in a fixed cell for the elastic constants, 2 runs (4 atoms, 720 k-points, 3 steps): 13 to 16 s each on 16 vCPUs (Intel Xeon).", "r²SCAN relaxation in a fixed cell for the elastic constants, 3 runs (4 atoms, 720 k-points, 1 step): 4 to 6 s each on 4 vCPUs (AMD EPYC), summing to 16 s.", "Together these used 8.8 vCPU-minutes."]}}